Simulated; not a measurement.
{"formula": "NiSbSe4", "space_group": "P2/m", "property": "one free layer's structure and bands, and the energy to peel it off the crystal", "method": {"name": "r²SCAN+rVV10", "program": "dft", "known_error": "Layers with moments or a Hubbard U are all but untested against measurement, and in our tests of r²SCAN+rVV10 on others its exfoliation energies lay within the wide scatter of measurements for three crystals and 35% under the one measurement for a fourth, and of gapless layers only graphene has been compared, whose work function it put 0.3 eV too low."}, "notes": ["The layer's values leave out spin–orbit coupling.", "The free layer keeps the order of spins that it has within the crystal, and no other was tried.", "r²SCAN can give a metal moments that the real one lacks, so the layer's may be false, and so may the bands that it has with them.", "The shortest contact between the crystal's layers is Se–Se.", "The layer was relaxed with about 14 Å of vacuum between its images, keeping its symmetry, and wasn't tested for distortions or unstable vibrations. Its cell is converged to about 0.3% by its stress, with any steps made between relaxations in fixed cells.", "The space group and the ground state are the bulk crystal's, as are the sizes of the errors in the later notes, though their warnings about the method hold for the layer too.", "The remaining notes are on the crystal's structure and ground state.", "Without a U, r²SCAN+rVV10 can turn an insulating sulfide or selenide with moments into a metal, as r²SCAN did GaV₄S₈ in our tests, though most such metals had no gap in HSE06 either."], "caution": "Some of these results are doubtful; see the notes after them.", "structure": {"free_layer": {"layer_group_in_its_standard_setting": "p2/m11", "cell": {"a": 7.233, "b": 7.233, "gamma": 119.41}, "columns": ["element", "x", "y", "height_Å", "moment_within_its_sphere_μB"], "atoms": [["Ni", 0.0, 0.0, 0.0, 0.62], ["Ni", 0.5, 0.5, 0.0, -0.62], ["Sb", 0.0, 0.5, 0.0, 0.0], ["Sb", 0.5, 0.0, 0.0, 0.0], ["Se", 0.3484, 0.6516, -1.533, 0.0], ["Se", 0.8484, 0.1516, -1.533, 0.0], ["Se", 0.3202, 0.1798, -1.406, 0.0], ["Se", 0.8202, 0.6798, -1.406, 0.0], ["Se", 0.1798, 0.3202, 1.406, 0.0], ["Se", 0.6798, 0.8202, 1.406, 0.0], ["Se", 0.1516, 0.8484, 1.533, 0.0], ["Se", 0.6516, 0.3484, 1.533, 0.0]], "relaxed_in": "r²SCAN+rVV10"}, "bulk_crystal": {"cell": {"a": 6.298, "b": 3.669, "c": 6.246, "beta": 108.14}, "sites": [["Ni", "1a", 0, 0, 0], ["Sb", "1e", 0.5, 0.5, 0], ["Se", "2m", 0.2227, 0, 0.7435], ["Se", "2n", 0.2117, 0.5, 0.2354]], "relaxed_in": "r²SCAN+rVV10", "starting_structure": "a calculated one from the Alexandria database"}}, "values": {"exfoliation_energy_meV_per_Å2": 21.2, "exfoliation_energy_meV_per_atom": 82, "layer_band_gap_eV": 0.0, "layer_states_at_fermi_level_per_eV_per_atom": 0.21, "layer_band_overlap_eV": 0.05, "layer_work_function_eV": 5.34, "layer_magnetic_order": "antiferromagnetic", "layer_thickness_between_outermost_nuclei_Å": 3.07, "layer_strain_when_freed_percent": {"least": -0.8, "greatest": -0.6}, "layer_spacing_in_the_crystal_Å": 5.94, "shortest_contact_between_layers_Å": 3.44}, "ground_state": {"method": "r²SCAN+rVV10", "program": "dft", "energy_above_hull_meV_per_atom": 83, "magnetic_order": "antiferromagnetic", "kind_of_order_is_decided_in_this_method": false}, "notes_on_the_results": {"notes": ["The layer's bands overlap only slightly, and the method makes gaps too narrow, so the real layer may have one.", "The cell given is the layer's magnetic one, with 2 times the area of its chemical cell.", "The remaining notes are on the crystal's structure and ground state.", "The magnetic order is undecided, since the lowest states are too close to rank with confidence. DFT often gives a metal weak moments that the real one lacks, so this one's may not be real."]}, "run_times": {"this_property": ["r²SCAN+rVV10 single point, 13 runs (12 atoms, spin-polarised): from 12 s (64 k-points, cell with vacuum) to 2.7 min (704 k-points) on 16 vCPUs, summing to 13 min.", "r²SCAN+rVV10 relaxation in a fixed cell, 4 runs (12 atoms, 64 k-points, spin-polarised, cell with vacuum): from 18 s to 20 s (both of those: 4 steps) on 16 vCPUs (AMD EPYC), summing to 78 s.", "r²SCAN+rVV10 single point with band energies, 3 runs (12 atoms, 64 k-points, spin-polarised, cell with vacuum): from 24 s (bands at 45 k-points) to 59 s (bands at 102 k-points) on 16 vCPUs (AMD EPYC), summing to 2.0 min.", "Together these used 4.3 vCPU-hours."]}}